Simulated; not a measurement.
{"material": "amorphous Ta₃₉Zr₃₃Hf₂₈ oxide", "family": "optical oxide films and glasses", "design": {"base": "Hf", "second": "Zr", "second_percent": 33, "third": "Ta", "third_percent": 39, "fourth": null, "fourth_percent": 0}, "nominal_atomic_percent": {"Hf": 8.76, "O": 68.7, "Ta": 12.21, "Zr": 10.33}, "method": "One cell of this glass, which learned potentials quenched from the melt and DFT then relaxed. One cell's values scatter about the glass's. Springs kept the hot anions from pairing. So fast a quench leaves more disorder than a real glass has, and the composition may really crystallise or unmix. VASP then calculated the cells in r²SCAN+rVV10 at one k-point, without spin. A cell counts as relaxed if no force is over 0.15 eV/Å. A learned potential proposes how the ions follow a strain or a field, and directions in which it slides are pinned. That can leave one cell's modulus a fifth too high. The moduli are Voigt's averages, an upper bound. Neighbours are counted within 1.32 times the cation's usual distance to its three nearest anions, and their means are over the cations. The mean bond length averages each kind of bond's median. The formation energy is from the elements' crystals and molecules, whose runs had their own cutoff and k-meshes, with no correction. The electrons' responses are plain r²SCAN's. The spectrum is of independent electrons on a finer mesh, with the empty bands raised by HSE06's shift. Tauc's line is fitted where α is 30,000 to 200,000 per cm, and no gap is given where it ends well below the cells' lowest transitions. The index is at 633 nm, from ε∞ in a finite field, with that spectrum's dispersion.", "check_against_measurements": {"summary": "Against measurements on dense films and bulk glasses of oxides and oxynitrides, this method's mean error, and its root-mean-square error in a change, were: density 1% low and 5% (45 cases); Young's modulus 18% low and 21% (29 cases); index 1% high and 3% (34 cases); dielectric constant κ 3% low and 37% (76 cases); Tauc gap 13% low and 23% (31 cases, and 1 with no value). Over amorphous materials of all sorts, they were 1% high and 2% for 50 bond lengths, and 1% high and 13% for 53 coordination numbers. No formation energy or thermal conductivity was compared.", "properties": {"density": {"bar": "met", "least_change_taken_as_resolved": "12%"}, "Young's modulus": {"bar": "missed, with an error in a change of 21% (23% among films), against a bar of 11% and 64% for predicting no change", "least_change_taken_as_resolved": "26%"}, "refractive index": {"bar": "missed, with an error in a change of 4.1% among films, against a bar of 3.5% and 19% for predicting no change", "least_change_taken_as_resolved": "7%"}, "dielectric constant κ": {"bar": "missed, with an error in a change of 37% (45% among films), against a bar of 15% and 90% for predicting no change", "least_change_taken_as_resolved": "57%"}, "Tauc gap": {"bar": "missed, with an error in a change of 23%, against a bar of 9% and 39% for predicting no change", "least_change_taken_as_resolved": "26%"}, "mean bond length": {"bar": "missed, with an error in a change of 2.7% among films, against a bar of 2% and 22% for predicting no change", "least_change_taken_as_resolved": "4%"}, "mean coordination number": {"bar": "missed, with an error in a change of 13% (15% among films), against a bar of 10% and 69% for predicting no change", "least_change_taken_as_resolved": "17%"}}}, "known_limit": "In the comparison with measurements, five of nine films with much La or Zr had a calculated κ of 1.6 to 1.8 times the measured one, though two of LaLuO₃ had a third too little. So a rise in κ that comes from adding either may not be real.", "atoms_in_the_cell": {"Hf": 8, "O": 68, "Ta": 12, "Zr": 11}, "density_g_per_cm3": 7.731, "youngs_modulus_gpa": 135.275, "mean_coordination": 6.355, "mean_bond_length_angstrom": 2.082, "formation_energy_ev_per_atom": -3.431, "static_dielectric_constant": 21.013, "refractive_index": 2.182, "tauc_gap_ev": 4.793, "bulk_modulus_gpa": 113.677, "shear_modulus_gpa": 51.962, "electronic_dielectric_constant": 4.585, "hse06_gap_between_levels_at_gamma_ev": 4.73, "failures": [], "structure_from_the_learned_potential": {"cubic_cell_side_angstrom": 10.733, "positions_angstrom": {"Hf": [[6.559, 5.248, 4.391], [3.736, 5.364, 5.838], [7.969, 2.583, 9.073], [6.91, 0.126, 3.511], [3.546, 9.851, 0.03], [1.756, 3.868, 3.299], [2.441, 2.244, 0.235], [6.025, 10.614, 8.11]], "O": [[9.68, 4.844, 0.687], [6.316, 3.709, 8.132], [2.568, 2.08, 8.865], [8.116, 1.635, 0.209], [3.522, 6.352, 2.139], [0.073, 7.155, 6.575], [5.642, 1.721, 3.067], [4.631, 9.664, 9.187], [10.002, 2.113, 8.853], [6.486, 0.082, 1.384], [3.792, 5.147, 7.951], [2.738, 5.875, 10.436], [9.275, 1.778, 5.711], [4.789, 4.424, 4.301], [2.143, 9.758, 6.187], [6.428, 5.612, 6.422], [8.661, 7.042, 2.101], [0.603, 0.142, 3.779], [3.881, 0.243, 4.871], [1.152, 3.751, 10.066], [7.888, 7.085, 4.669], [7.792, 6.609, 10.124], [6.185, 6.414, 2.492], [0.182, 7.872, 3.507], [4.706, 8.565, 1.108], [3.981, 0.966, 0.777], [2.219, 8.479, 9.392], [0.723, 4.407, 7.379], [3.044, 7.436, 6.929], [1.109, 5.524, 2.072], [2.141, 5.248, 4.703], [10.228, 0.13, 0.83], [4.214, 3.333, 10.381], [9.382, 4.749, 5.555], [7.753, 9.252, 7.399], [5.946, 1.568, 9.55], [9.295, 8.809, 0.231], [2.779, 2.394, 4.18], [8.316, 6.772, 7.608], [6.674, 0.731, 5.358], [5.663, 9.202, 3.705], [7.329, 4.141, 10.288], [10.602, 6.22, 9.12], [7.343, 9.772, 9.777], [5.825, 4.083, 1.529], [3.031, 8.227, 3.607], [4.984, 7.039, 4.946], [1.073, 2.317, 1.678], [5.395, 9.241, 6.609], [5.291, 5.794, 10.136], [10.359, 10.071, 6.695], [3.919, 3.366, 6.34], [1.144, 1.782, 6.639], [2.017, 9.04, 1.376], [8.371, 9.642, 4.796], [8.445, 9.717, 2.442], [3.069, 3.711, 1.697], [8.475, 1.65, 3.16], [8.674, 4.434, 8.204], [5.859, 7.176, 8.237], [4.927, 1.279, 7.157], [1.73, 0.144, 10.422], [6.981, 3.313, 5.111], [8.074, 4.502, 3.123], [10.644, 3.096, 3.742], [0.571, 7.406, 0.67], [10.527, 9.05, 8.936], [7.822, 0.98, 7.815]], "Ta": [[8.182, 10.47, 0.588], [8.8, 3.193, 4.505], [0.529, 5.468, 10.704], [4.24, 5.003, 0.822], [0.864, 2.725, 8.201], [9.009, 8.119, 3.483], [8.738, 0.051, 6.316], [4.878, 7.747, 2.753], [0.526, 9.324, 10.711], [1.66, 7.354, 2.391], [6.923, 5.485, 8.658], [9.955, 5.558, 7.165]], "Zr": [[8.567, 8.218, 9.132], [1.164, 8.568, 7.437], [3.809, 6.886, 8.889], [1.909, 0.82, 5.1], [4.471, 2.908, 8.265], [6.718, 7.689, 6.351], [7.758, 5.32, 1.191], [5.008, 2.138, 5.021], [5.771, 2.055, 0.881], [10.398, 1.264, 2.538], [3.858, 8.996, 5.409]]}}, "structure_relaxed_by_dft": {"cubic_cell_side_angstrom": 10.692, "positions_angstrom": {"Hf": [[6.532, 5.207, 4.376], [3.712, 5.37, 5.839], [7.975, 2.564, 9.051], [6.885, 0.107, 3.5], [3.536, 9.832, 0.067], [1.752, 3.88, 3.278], [2.437, 2.23, 0.233], [5.985, 10.564, 8.095]], "O": [[9.636, 4.757, 0.638], [6.327, 3.641, 8.066], [2.577, 2.035, 8.822], [8.076, 1.613, 0.233], [3.513, 6.312, 2.162], [0.049, 7.148, 6.529], [5.643, 1.731, 3.057], [4.581, 9.564, 9.15], [9.996, 2.101, 8.835], [6.445, 0.072, 1.385], [3.842, 5.167, 7.94], [2.748, 5.914, 10.397], [9.239, 1.805, 5.762], [4.749, 4.411, 4.3], [2.141, 9.764, 6.155], [6.346, 5.58, 6.425], [8.68, 6.956, 2.088], [0.611, 0.158, 3.663], [3.877, 0.261, 4.83], [1.21, 3.775, 9.985], [7.843, 7.024, 4.655], [7.772, 6.524, 10.077], [6.199, 6.402, 2.503], [0.196, 7.829, 3.53], [4.705, 8.506, 1.089], [3.988, 0.976, 0.782], [2.168, 8.509, 9.371], [0.746, 4.41, 7.344], [3.028, 7.422, 6.907], [1.098, 5.487, 2.023], [2.127, 5.289, 4.656], [10.159, 0.108, 0.808], [4.209, 3.332, 10.334], [9.306, 4.733, 5.567], [7.738, 9.204, 7.36], [5.898, 1.526, 9.514], [9.267, 8.727, 0.229], [2.782, 2.403, 4.137], [8.264, 6.721, 7.553], [6.695, 0.708, 5.368], [5.62, 9.174, 3.717], [7.238, 4.035, 10.285], [10.529, 6.26, 9.095], [7.282, 9.68, 9.74], [5.793, 4.112, 1.571], [3.032, 8.208, 3.593], [4.963, 7.003, 4.921], [1.027, 2.411, 1.623], [5.374, 9.218, 6.582], [5.297, 5.764, 10.079], [10.319, 10.029, 6.62], [3.84, 3.363, 6.326], [1.137, 1.795, 6.567], [2.034, 8.997, 1.384], [8.339, 9.583, 4.754], [8.359, 9.601, 2.409], [3.077, 3.684, 1.693], [8.452, 1.612, 3.191], [8.652, 4.428, 8.24], [5.869, 7.196, 8.228], [4.908, 1.275, 7.115], [1.72, 0.185, 10.455], [6.937, 3.296, 5.101], [8.057, 4.453, 3.11], [10.617, 3.082, 3.755], [0.58, 7.377, 0.686], [10.449, 9.067, 8.875], [7.796, 0.945, 7.83]], "Ta": [[8.136, 10.385, 0.578], [8.778, 3.168, 4.513], [0.519, 5.443, 10.669], [4.211, 4.985, 0.801], [0.893, 2.711, 8.148], [8.98, 8.049, 3.48], [8.666, 0.054, 6.286], [4.866, 7.708, 2.751], [0.532, 9.272, 10.648], [1.663, 7.322, 2.404], [6.863, 5.434, 8.61], [9.92, 5.554, 7.161]], "Zr": [[8.534, 8.146, 9.095], [1.119, 8.586, 7.38], [3.824, 6.938, 8.86], [1.888, 0.826, 5.022], [4.458, 2.904, 8.224], [6.685, 7.664, 6.322], [7.712, 5.274, 1.191], [4.982, 2.155, 4.998], [5.794, 2.074, 0.87], [10.343, 1.305, 2.455], [3.845, 8.985, 5.38]]}}, "run_times": ["melt and quench on the learned potential PET-MAD-S 1.6 (with VASP's single points, to correct its pressure), 6 runs (96 to 99 atoms): 5,385 to 12,243 s each on 4 vCPUs (AMD EPYC, Intel Xeon).", "r²SCAN+rVV10 relaxation in VASP, 6 runs (96 to 99 atoms): 619 to 966 s each on 16 vCPUs (AMD EPYC, Intel Xeon).", "r²SCAN response to a field in VASP, 4 runs (99 atoms): 1,092 to 3,848 s each on 16 vCPUs (AMD EPYC, Intel Xeon).", "r²SCAN+rVV10 force constants in VASP, 4 runs (99 atoms): 466 to 1,033 s each on 16 vCPUs (AMD EPYC, Intel Xeon).", "r²SCAN+rVV10 elastic constants in VASP, 5 runs (99 atoms): 820 to 2,060 s each on 16 vCPUs (AMD EPYC, Intel Xeon).", "HSE06 levels in VASP, 4 runs (99 atoms): 171 to 573 s each on 16 vCPUs (AMD EPYC, Intel Xeon).", "r²SCAN optical spectrum in VASP, 4 runs (99 atoms): 911 to 1,386 s each on 16 vCPUs (AMD EPYC).", "r²SCAN+rVV10 elastic constants in VASP, with no result: 812 s on 16 vCPUs (Intel Xeon)."]}